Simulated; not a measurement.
{"reaction": "[Cu(H₂O)₆]²⁺ + H₂PO₄⁻ ⇌ [Cu(H₂PO₄)(H₂O)₄]⁺ + 2 H₂O", "what": "Binding of H₂PO₄⁻, to give Cu(II) with 1 × phosphate, at a net charge of +1", "ligand": {"name": "phosphate", "as_a_neutral_molecule": "H₃PO₄", "SMILES_without_its_movable_protons,_and_with_its_donors_numbered": "[O-:1]P([O-:2])([O-:3])=[O:4]"}, "about": "An equilibrium in water at 25 °C and infinite dilution, of the sort that decides what wet etches, cleans and polishes dissolve and keep in solution. A complex here has one central atom, and is given in its lowest form found, with whatever number of bound waters that has. Ions and ligands are crossed to fill series, so many of these species would really precipitate, polymerise or react further, or form too slowly to be seen, and none of that is considered.", "series": ["Binding of H₂PO₄⁻, to give M(II) with 1 × phosphate, at a net charge of +1", "Binding of L, with a charge of −1, to give Cu(II) with 1 × L, at a net charge of +1", "Binding of H₂PO₄⁻, to give Cu(II) with n × phosphate, at a net charge of +2 − n"], "method": {"solvent": "There are two models of the water, both inside a continuum. The fuller one gives each solute 12 explicit outer waters, beyond any that are bound to its centre. The other has no outer waters. The continuum has no hydrogen bonds, and hydrates small or highly charged ions too weakly, so without outer waters a reaction that neutralises charge is often too favourable by many powers of ten.", "structures": "The learned potential OrbMol-v2, with a cheap continuum and corrections from DFT, searched the number of bound waters, the donors, the protons' places, the shape and the conformation. The lowest forms were then relaxed in B3LYP-D4 by PySCF, in C-PCM water with SMD's radii, with def2-SVP on H to F, def2-TZVP on heavier atoms (less the main groups' f functions), and diffuse functions on N, chalcogens and halogens. They were ranked by their free energy in ωB97M-V, the main method, less 8 kJ/mol for each bound water, which is our estimate of its gain from outer waters. The lowest was given outer waters, as were any close second and any likely form with one or two more bound waters, which may last only among outer ones. The lowest of those was then taken, by that method and the potential's vibrations, or by DFT's own where those were in doubt. It's used in every method. The model with no outer waters uses the form from which that cluster was begun, which needn't be its own lowest. Except under its clusters, a species is described below as it is with no outer waters.", "outer_waters": "The learned potential searched about 250 arrangements of the outer waters on that form, and B3LYP-D4 relaxed the whole of the likeliest cluster in which the solute keeps its protons and ligands. Its vibrations are from one-sided differences of DFT's forces, less the potential's estimate of their anharmonic error. A solute X has the chemical potential of X(H₂O)₁₂, less that of (H₂O)₁₂ at a twelfth of the liquid's concentration. One minimum so stands for the liquid's many arrangements. Bound waters may come off as it relaxes, which leaves more than 12 outer ones, and those further ones are subtracted at water's own chemical potential. The solute's conformation isn't searched again among the waters, so it may keep an inner hydrogen bond that they would really open. A free ligand, or an ion with only water's ligands, usually has the mean of two or three independent searches. Any CCSD(T) value with outer waters is ωB97M-V's, plus what CCSD(T) changes in the reaction without them, in which each proton is for this counted as H₃O⁺ less H₂O. There is none if a species has another form among the waters.", "free_energies": "All methods share the terms for nuclear motion: a rigid rotor with B3LYP-D4's unscaled harmonic vibrations, from differences of its forces, with Grimme's free-rotor entropy for modes under about 100 cm⁻¹. Small imaginary wavenumbers, which waters' nearly free turns often give, count as real. The terms include the spin's multiplicity and the symmetry number, which for a complex and its clusters is that of its donors on the nearest ideal polyhedron, halved if it's chiral and its ligand isn't. A linear complex has the whole molecule's, if that is larger. Other forms, conformers and orbital degeneracy aren't counted. Solutes are at 1 mol/L, and water is the pure liquid.", "energies": "Final energies are single points by PySCF, in the def2-TZVPD basis with density fitting, in SMD's continuum of water at 25 °C, with SMD18's radii for Br and I and at least 2 Å for each metal. Elements past Kr have def2's scalar-relativistic core potentials, and there is no other relativity, no spin–orbit coupling and no counterpoise correction. The second continuum is C-PCM, with 1.2 times the van der Waals radii (1.32 Å for H, and at least 2.4 Å for metals) and no surface tensions. The values in a vacuum are on the same structures. There most ions with two or more negative charges don't bind their last electrons, which only the basis holds in. Open shells are unrestricted. Several fillings of the centre's open shell were tried where its levels lie close.", "water": "With outer waters, a water molecule's chemical potential is the step from (H₂O)₁₂ to (H₂O)₁₃, by the means of about 16 searches of each. Without them, it's that of one molecule in the continuum, at 55.34 mol/L.", "properties": "Charges, spins and Wiberg's bond orders are of ωB97M-V's orbitals in SMD, in intrinsic atomic orbitals that are built on the free atoms' Hartree–Fock orbitals. The frontier levels are that calculation's too, where the lowest empty one is often a diffuse state, and the dipole is about the centre of mass.", "tests": "Of 464 species that were searched again with twice the starts, 13 came out over 14 kJ/mol lower with outer waters, which is 2.5 powers of ten in a constant, and 13 as much higher. The largest fall was 25 kJ/mol. Of 925 searches of outer waters on ions that had several, 1 ended over 25 kJ/mol above their middle one, or the lower of two. Such a stray is left out, but wouldn't be noticed in a complex with a ligand, which nearly always has only one. In 189 reactions with no outer waters, ωB97M-V/def2-QZVPPD was 2.9 kJ/mol from the main method on average (4.2% of their free energies' mean size). In 189 reactions with no outer waters, ωB97M-V by Psi4 was 0.9 kJ/mol from the main method on average (1.3% of their free energies' mean size).", "runs": "The runs below include those on rival forms, whose warnings needn't apply to the forms that are used."}, "results": [{"model": "with 12 outer waters", "equation": "[Cu(H₂O)₆]²⁺ + H₂PO₄⁻ ⇌ [Cu(H₂PO₄)(H₂O)₄]⁺ + 2 H₂O", "known_error": "Against 553 binding constants that were measured, or follow from measured constants, ωB97M-V's values with 12 outer waters were 2.5 powers of ten off on average (50% of their mean size), with a mean error of +1.8. The other methods' average misses were: PBE0-D3(BJ) 3.3, r²SCAN-D4 2.9, CCSD(T) 2.5 (on 131). Between like-charged cases that differ only in the ion or the ligand, the 2741 changes were off by 67% of their measured mean size, and 92% of the 1754 of a power of ten or more had the right sign. Within one oxidation state, the 2708 changes were off by 67% of their measured mean size, and 92% of the 1736 of a power of ten or more had the right sign. The check of ωB97M-V, whose marks were 2 powers of ten, 50% and 85%, was missed. For the 270 with a ligand that we class, like this one, as binding by one donor, the mean error was +0.3, with a standard deviation of 1.9. For the 137 with this case's charges, the mean error was +1.3, with a standard deviation of 2.0. For the 59 with this ion, the mean error was +2.8, with a standard deviation of 2.0. For the 30 with this ligand, the mean error was −0.5, with a standard deviation of 2.0.", "scatter": "Independent searches of one solute's outer waters scatter by about 6 kJ/mol, which here is a standard deviation of about 1.3 in the value.", "log₁₀ K of binding": {"ωB97M-V": 0.7, "PBE0-D3(BJ)": 1.4, "r²SCAN-D4": 0.6}, "agreement": "The 3 methods agree in sign, and span 0.8. They share the structures and the model of the water, whose errors aren't in that spread."}, {"model": "with no outer waters", "equation": "[Cu(H₂O)₆]²⁺ + H₂PO₄⁻ ⇌ [Cu(H₂PO₄)(H₂O)₅]⁺ + H₂O", "known_error": "Against 553 binding constants that were measured, or follow from measured constants, ωB97M-V's values with no outer waters were 9.3 powers of ten off on average (185% of their mean size), with a mean error of +9.3. The other methods' average misses were: PBE0-D3(BJ) 10.0, r²SCAN-D4 10.1, LC-ωPBE-D3(BJ) 10.4, CCSD(T) 9.1 (on 188). Between like-charged cases that differ only in the ion or the ligand, the 2741 changes were off by 121% of their measured mean size, and 93% of the 1754 of a power of ten or more had the right sign. Within one oxidation state, the 2708 changes were off by 120% of their measured mean size, and 93% of the 1736 of a power of ten or more had the right sign. The check of ωB97M-V, whose marks were 2 powers of ten, 50% and 85%, was missed. For the 270 with a ligand that we class, like this one, as binding by one donor, the mean error was +6.9, with a standard deviation of 5.1. For the 137 with this case's charges, the mean error was +7.7, with a standard deviation of 4.2. For the 59 with this ion, the mean error was +9.6, with a standard deviation of 5.4. For the 30 with this ligand, the mean error was +6.5, with a standard deviation of 3.8.", "log₁₀ K of binding": {"ωB97M-V": 6.4, "PBE0-D3(BJ)": 7.0, "r²SCAN-D4": 7.4, "LC-ωPBE-D3(BJ)": 6.7}, "agreement": "The 4 methods agree in sign, and span 1.0, or 16% of ωB97M-V's value. They share the structures and the model of the water, whose errors aren't in that spread.", "in_another_continuum": {"ωB97M-V in C-PCM": 10.5}}], "free_energy's_parts_kJ_per_mol": {"ωB97M-V energy in a vacuum": -886.6, "ωB97M-V SMD solvation": 824.4, "B3LYP-D4 nuclear motion, with spin and symmetry": 25.4, "total with no outer waters": -36.8, "ωB97M-V change to the model with outer waters": 33.0, "total with 12 outer waters": -3.7}, "species": [{"species": "[Cu(H₂O)₆]²⁺", "spin": "doublet", "spins_tried": ["doublet"], "ωB97M-V_⟨S²⟩": 0.751, "coordination_number": 6, "shape": "octahedral", "bonds_to_the_centre": [{"donor": "H₂O", "B3LYP-D4_lengths_Å": [2.022, 2.025, 2.027, 2.028, 2.302, 2.309], "ωB97M-V_bond_orders": [0.18, 0.18, 0.18, 0.18, 0.07, 0.07]}], "ωB97M-V_charges_e": {"Cu": 1.49, "H₂O, on average": 0.09}, "ωB97M-V_spin_on_the_centre": 0.81, "most_positive_proton": {"on": "O", "ωB97M-V_charge_e": 0.442, "B3LYP-D4_bond_length_Å": 0.973}, "ωB97M-V_levels_eV": {"highest filled": -11.1, "lowest empty": -1.126}, "ωB97M-V_dipole_D": 3.8, "ωB97M-V_SMD_solvation_energy_kJ_per_mol": -919.8, "B3LYP-D4_zero_point_energy_kJ_per_mol": 385.2, "B3LYP-D4_symmetric_stretch_of_the_bonds_to_the_centre_cm⁻¹": 373, "symmetry_number": 24, "searched": {"relaxations by the learned potential": 264, "constitutions ranked by DFT": 8, "forms that DFT began to relax": 6}, "other_forms": [{"form": "[Cu(H₂O)₅]²⁺", "spin": "doublet", "shape": "square pyramidal", "donors": {"H₂O": 5}, "free_energy_above_it_with_no_outer_waters_kJ_per_mol": {"ωB97M-V": 5.5, "PBE0-D3(BJ)": 2.9, "r²SCAN-D4": 5.8, "LC-ωPBE-D3(BJ)": -0.2}}, {"form": "[Cu(H₂O)₄]²⁺", "spin": "doublet", "shape": "square planar", "donors": {"H₂O": 4}, "free_energy_above_it_with_no_outer_waters_kJ_per_mol": {"ωB97M-V": 33.1, "PBE0-D3(BJ)": 29.0, "r²SCAN-D4": 35.6, "LC-ωPBE-D3(BJ)": 23.6}}], "its_clusters_with_outer_waters": [{"hydrogen_bonds_given_to_the_outer_waters": 12, "hydrogen_bonds_taken_from_them": 5, "ωB97M-V_charge_on_them_e": 0.58, "B3LYP-D4_bonds_to_the_centre_Å": {"H₂O": [2.018, 2.023, 2.03, 2.035, 2.403, 2.435]}, "ωB97M-V_chemical_potential_less_that_with_no_outer_waters_kJ_per_mol": -25.5}, {"hydrogen_bonds_given_to_the_outer_waters": 12, "hydrogen_bonds_taken_from_them": 4, "ωB97M-V_charge_on_them_e": 0.6, "B3LYP-D4_bonds_to_the_centre_Å": {"H₂O": [1.963, 1.994, 2.066, 2.082, 2.33, 2.508]}, "ωB97M-V_chemical_potential_less_that_with_no_outer_waters_kJ_per_mol": -27.8}, {"hydrogen_bonds_given_to_the_outer_waters": 12, "hydrogen_bonds_taken_from_them": 4, "ωB97M-V_charge_on_them_e": 0.62, "B3LYP-D4_bonds_to_the_centre_Å": {"H₂O": [2.004, 2.019, 2.022, 2.033, 2.425, 2.428]}, "ωB97M-V_chemical_potential_less_that_with_no_outer_waters_kJ_per_mol": -25.9}]}, {"species": "H₂PO₄⁻", "spin": "singlet", "the_ligands'_movable_protons_are_on": {"phosphoryl O": 2}, "most_positive_proton": {"on": "O", "ωB97M-V_charge_e": 0.425, "B3LYP-D4_bond_length_Å": 0.972}, "ωB97M-V_most_negative_donor's_charge_e": -1.15, "ωB97M-V_levels_eV": {"highest filled": -10.237, "lowest empty": 0.925}, "ωB97M-V_dipole_D": 7.3, "ωB97M-V_SMD_solvation_energy_kJ_per_mol": -314.3, "B3LYP-D4_zero_point_energy_kJ_per_mol": 95.9, "symmetry_number": 1, "searched": {"relaxations by the learned potential": 176, "constitutions ranked by DFT": 1, "forms that DFT began to relax": 2}, "its_clusters_with_outer_waters": [{"hydrogen_bonds_given_to_the_outer_waters": 2, "hydrogen_bonds_taken_from_them": 7, "ωB97M-V_charge_on_them_e": -0.21, "ωB97M-V_chemical_potential_less_that_with_no_outer_waters_kJ_per_mol": -25.5}, {"hydrogen_bonds_given_to_the_outer_waters": 2, "hydrogen_bonds_taken_from_them": 8, "ωB97M-V_charge_on_them_e": -0.24, "ωB97M-V_chemical_potential_less_that_with_no_outer_waters_kJ_per_mol": -30.9}, {"hydrogen_bonds_given_to_the_outer_waters": 2, "hydrogen_bonds_taken_from_them": 6, "ωB97M-V_charge_on_them_e": -0.21, "ωB97M-V_chemical_potential_less_that_with_no_outer_waters_kJ_per_mol": -27.9}]}, {"species": "[Cu(H₂PO₄)(H₂O)₅]⁺", "spin": "doublet", "spins_tried": ["doublet"], "ωB97M-V_⟨S²⟩": 0.751, "coordination_number": 6, "shape": "octahedral", "opposite_each_other": ["H₂O and H₂O", "H₂O and H₂O", "H₂O and phosphoryl O of H₂PO₄"], "bonds_to_the_centre": [{"donor": "phosphoryl O of H₂PO₄", "B3LYP-D4_lengths_Å": [1.967], "ωB97M-V_bond_orders": [0.22]}, {"donor": "H₂O", "B3LYP-D4_lengths_Å": [2.03, 2.038, 2.046, 2.343, 2.374], "ωB97M-V_bond_orders": [0.17, 0.18, 0.16, 0.07, 0.07]}], "ωB97M-V_charges_e": {"Cu": 1.46, "H₂PO₄": -0.74, "H₂O, on average": 0.06}, "ωB97M-V_spin_on_the_centre": 0.8, "the_ligands'_movable_protons_are_on": {"phosphoryl O": 2}, "most_positive_proton": {"on": "O", "ωB97M-V_charge_e": 0.44, "B3LYP-D4_bond_length_Å": 0.973}, "ωB97M-V_levels_eV": {"highest filled": -10.858, "lowest empty": -0.844}, "ωB97M-V_dipole_D": 14.89, "ωB97M-V_SMD_solvation_energy_kJ_per_mol": -379.0, "B3LYP-D4_zero_point_energy_kJ_per_mol": 424.8, "symmetry_number": 4, "searched": {"relaxations by the learned potential": 660, "constitutions ranked by DFT": 56, "forms that DFT began to relax": 10}, "other_forms": [{"form": "[Cu(H₂PO₄)(H₂O)₄]⁺", "spin": "doublet", "shape": "square pyramidal", "donors": {"phosphoryl O of H₂PO₄": 1, "H₂O": 4}, "the_ligands'_movable_protons_are_on": {"phosphoryl O": 2}, "free_energy_above_it_with_no_outer_waters_kJ_per_mol": {"ωB97M-V": 0.6, "PBE0-D3(BJ)": -4.1, "r²SCAN-D4": -1.6, "LC-ωPBE-D3(BJ)": -6.8}}, {"form": "[Cu(H₂PO₄)(H₂O)₃]⁺", "spin": "doublet", "shape": "square planar", "donors": {"phosphoryl O of H₂PO₄": 1, "H₂O": 3}, "the_ligands'_movable_protons_are_on": {"phosphoryl O": 2}, "free_energy_above_it_with_no_outer_waters_kJ_per_mol": {"ωB97M-V": 11.9, "PBE0-D3(BJ)": 6.1, "r²SCAN-D4": 12.6, "LC-ωPBE-D3(BJ)": 1.0}}], "B3LYP-D4_harmonic_wavenumbers_cm⁻¹": "46 65 72 76 87 95 104 109 130 132 137 140 156 167 176 190 194 236 238 261 292 315 318 364 368 373 376 386 393 429 476 489 503 506 523 622 633 645 655 820 875 950 997 1020 1076 1185 1575 1576 1576 1589 1596 3257 3678 3733 3736 3740 3748 3764 3788 3806 3809 3818 3842", "B3LYP-D4_atoms_Å": "Cu 0.000 0.000 0.000; O 0.261 1.950 -0.001; P -0.772 2.968 0.444; O -1.776 3.071 -0.807; O -0.087 4.398 0.578; O -1.493 2.685 1.719; O -0.999 0.044 1.776; O -1.996 0.185 -1.272; O 1.093 -0.074 -1.728; O -0.294 -2.008 -0.060; O 1.978 -0.369 1.199; H 1.067 0.785 -2.183; H -0.497 -2.347 -0.948; H -1.798 -0.508 1.757; H 1.831 -0.789 2.061; H -2.184 1.141 -1.304; H 0.770 -0.722 -2.377; H -2.759 -0.201 -0.814; H -2.558 3.632 -0.659; H 2.620 -0.943 0.753; H 0.492 -2.502 0.233; H -1.308 0.977 1.933; H 0.389 4.708 -0.212", "its_clusters_with_outer_waters": [{"its_form_in_this_cluster": {"form": "[Cu(H₂PO₄)(H₂O)₄]⁺", "spin": "doublet", "shape": "square pyramidal", "donors": {"phosphoryl O of H₂PO₄": 1, "H₂O": 4}, "the_ligands'_movable_protons_are_on": {"phosphoryl O": 2}}, "hydrogen_bonds_given_to_the_outer_waters": 9, "hydrogen_bonds_taken_from_them": 6, "ωB97M-V_charge_on_them_e": 0.47, "B3LYP-D4_bonds_to_the_centre_Å": {"phosphoryl O of H₂PO₄": [1.955], "H₂O": [1.984, 2.032, 2.055, 2.223]}, "ωB97M-V_chemical_potential_less_that_with_no_outer_waters_kJ_per_mol": -30.5}], "the_first_cluster's_B3LYP-D4_atoms_Å": "Cu 0.000 0.000 0.000; O 0.011 1.914 0.400; P -1.228 2.768 0.661; O -1.965 2.889 -0.749; O -0.744 4.221 1.036; O -2.159 2.240 1.711; O -1.093 -0.331 1.681; O -2.910 0.376 -1.860; O 0.654 0.458 -1.894; O -0.402 -1.858 -0.568; O 2.008 -0.282 0.909; H 0.446 1.396 -2.157; H -0.580 -1.936 -1.533; H -1.830 -0.998 1.533; H 2.243 -1.144 1.322; H -2.414 1.195 -1.681; H 0.181 -0.112 -2.546; H -3.447 0.269 -1.049; H -2.950 3.151 -0.726; H 2.691 -0.087 0.234; H 0.166 -2.622 -0.278; H -1.533 0.517 1.925; H -0.062 4.582 0.371; O 2.600 2.925 0.351; H 3.039 2.300 -0.260; H 1.711 2.524 0.480; O 3.367 0.717 -1.299; H 4.067 0.384 -1.880; H 2.518 0.550 -1.761; O -4.515 3.326 -0.642; H -4.710 2.442 -0.250; H -4.929 3.320 -1.519; O 0.057 -2.168 3.553; H -0.269 -1.411 3.024; H -0.446 -2.931 3.191; O 0.040 3.002 -2.625; H -0.828 3.048 -2.169; H -0.145 3.125 -3.568; O -4.298 0.874 0.575; H -4.865 0.415 1.212; H -3.568 1.278 1.101; O 0.922 -3.965 0.387; H 1.367 -4.604 -0.190; H 1.604 -3.622 1.019; O -1.227 -4.203 2.091; H -0.495 -4.306 1.438; H -1.475 -5.097 2.370; O 2.360 -2.654 2.239; H 1.594 -2.496 2.856; H 3.121 -2.895 2.788; O 1.060 4.922 -0.743; H 1.778 4.333 -0.405; H 0.735 4.434 -1.530; O -2.961 -2.187 1.435; H -3.269 -2.284 0.521; H -2.421 -2.995 1.614; O -1.112 -1.236 -3.084; H -1.891 -0.731 -2.739; H -1.363 -1.612 -3.941"}], "run_times": ["a search by a learned potential (OrbMol-v2, with a cheap continuum), with single points by B3LYP-D4 in C-PCM water in PySCF, 3 runs (3 to 19 atoms): 18 to 197 s each on 8 vCPUs (AMD EPYC).", "relaxation of the likeliest forms by B3LYP-D4 in C-PCM water, in PySCF, 2 runs (19 to 20 atoms): 170 to 597 s each on 8 vCPUs (AMD EPYC).", "a search by a learned potential (OrbMol-v2, with a cheap continuum), with single points and forces by B3LYP-D4 in C-PCM water in PySCF (19 atoms): 230 s on 8 vCPUs (AMD EPYC).", "relaxation of the likeliest forms by B3LYP-D4 in C-PCM water, in PySCF, 2 runs (3 to 7 atoms): 17 to 50 s each on 4 vCPUs (AMD EPYC).", "vibrations by B3LYP-D4 in C-PCM water, in PySCF, 2 runs (3 to 7 atoms): 5 to 67 s each on 4 vCPUs (AMD EPYC).", "def2-TZVPD single points in PySCF, in four functionals in SMD water, and in ωB97M-V also in C-PCM and a vacuum, 12 runs (3 to 23 atoms): 11 to 1,493 s each on 4 vCPUs (AMD EPYC, Intel Xeon).", "vibrations by B3LYP-D4 in C-PCM water, in PySCF, 6 runs (13 to 23 atoms): 98 to 924 s each on 16 vCPUs (AMD EPYC, Intel Xeon).", "a search of outer waters by a learned potential (OrbMol-v2, with a cheap continuum), 7 runs (43 to 59 atoms): 651 to 1,164 s each on 32 vCPUs (AMD EPYC, Intel Xeon).", "relaxation with outer waters by B3LYP-D4 in C-PCM water, in PySCF, 6 runs (43 to 55 atoms): 320 to 1,263 s each on 16 vCPUs (AMD EPYC, Intel Xeon).", "vibrations with outer waters by B3LYP-D4 in C-PCM water, in PySCF, 17 runs (43 to 59 atoms): 1,238 to 2,695 s each on 32 vCPUs (AMD EPYC, Intel Xeon).", "def2-TZVPD single points in PySCF, in three functionals in SMD water, 6 runs (43 to 55 atoms): 411 to 1,498 s each on 16 vCPUs (AMD EPYC).", "a search by a learned potential (OrbMol-v2, with a cheap continuum), with single points by B3LYP-D4 in C-PCM water in PySCF (23 atoms): 399 s on 16 vCPUs (AMD EPYC).", "relaxation of the likeliest forms by B3LYP-D4 in C-PCM water, in PySCF (23 atoms): 1,182 s on 16 vCPUs (AMD EPYC).", "a search by a learned potential (OrbMol-v2, with a cheap continuum), with single points and forces by B3LYP-D4 in C-PCM water in PySCF, 2 runs (23 atoms): 478 to 583 s each on 16 vCPUs (AMD EPYC).", "relaxation with outer waters by B3LYP-D4 in C-PCM water, in PySCF (59 atoms): 1,366 s on 32 vCPUs (AMD EPYC).", "def2-TZVPD single points in PySCF, in three functionals in SMD water (59 atoms): 1,523 s on 32 vCPUs (AMD EPYC)."]}